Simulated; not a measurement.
{"series": "CHCC* → CH* + C2* on CoSi₂(111)", "what_changes": "the layer that covers the face", "about": "These values are gathered from the members' own records, and the series may have further members that aren't given here. A pair of members is compared in the methods that have both. The methods disagree on it if two put it in opposite orders, each by more than any stated margin, and it's otherwise too close to tell if one is within that margin. Signs are counted likewise. A percentage is null where the mean size is within the margin. Agreement between methods doesn't show that they're right.", "quantities": [{"quantity": "the top above the reactants, in eV", "methods_and_checks": ["Plane-wave PAW DFT. rev-vdW-DF2 made the structures and vibrations, from starts that learned potentials proposed, and r²SCAN+rVV10, optB88-vdW and RPBE are single points on those structures. optB88-vdW is close kin to rev-vdW-DF2, so their agreement shows little. RPBE has no dispersion, so it binds large fragments too weakly, to the slab and to each other. A star marks what is adsorbed. Energies are electronic, with no zero-point energy unless they say so. PET-MAD ran with D3 dispersion. A covered cell keeps its whole layer, and no barrier to getting through that is counted. Against 15 barriers of small molecules on Ru, Rh, Ir and NiAl, derived from measurements (three are those of functionals that match molecular beams, one of them RPBE), the mean absolute error was 0.41 eV (46% of the mean size) in rev-vdW-DF2, 0.50 (55%) in r²SCAN+rVV10, 0.35 (39%) in optB88-vdW and 0.16 (18%) in RPBE. On average rev-vdW-DF2 put the 7 from the gas 0.56 eV (77%) too low, the 5 splittings on the surface 0.29 eV (31%) too low and the 3 recombinations 0.28 eV (22%) too high. In rev-vdW-DF2, 29 differences between them of over 0.2 eV (0.87 on average) were 58% off, and 86% had the right sign. So rev-vdW-DF2 missed our pass mark (0.2 eV and 25%, with differences under 50% off and 85% right in sign). RPBE met it. Trends between faces are barely tested. No measured case had a halogen, a precursor or a large ligand, or was on Mo or a silicide. That check is of clean faces. Among spectators only two values were checked, water's binding among O on Ru and CO's barrier to burning among O on Rh (with 0.44 of a layer, against the measured 0.5), and the mean absolute error was 0.18 eV (20% of the mean size) in rev-vdW-DF2, 0.33 (37%) in r²SCAN+rVV10, 0.18 (21%) in optB88-vdW and 0.27 (30%) in RPBE. These are too few for a pass."], "members": [{"member": "none", "rev-vdW-DF2": 1.37, "r²SCAN+rVV10": 1.46, "optB88-vdW": 1.24, "RPBE": 1.28}, {"member": "O*, 9 in the cell, or 8.1 a nm²", "note": "Its own record lists doubts. ", "r²SCAN+rVV10": 2.13, "optB88-vdW": 1.91, "RPBE": 1.74}, {"member": "Si*, 18 in the cell, or 16.1 a nm²", "note": "Its own record lists doubts.", "rev-vdW-DF2": 2.43, "r²SCAN+rVV10": 2.56, "optB88-vdW": 2.54, "RPBE": 2.73}]}]}